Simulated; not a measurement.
{"material": "amorphous La₂Si₂O₇", "defect": "interstitial K", "method": "These results are calculated by density functional theory, in the hybrid HSE06 unless a key names another functional. The film is modelled by 6 periodic cells, with no surface, which were chosen from 8 for a low energy, a wide gap and few dangling bonds. First the learned potential PET-MAD-S 1.6 quenched them from the melt at about 70 K/ps, with springs to keep hot anions from pairing. r²SCAN then aged each by keeping whichever of over 100 local disturbances lowered it, and r²SCAN+rVV10 relaxed it to zero stress. Plain r²SCAN then relaxed its atoms once more. Each site is a random hollow of a cell. The film only relaxes about the defect, and isn't melted or annealed with it, so an impurity that was there during growth may be bonded otherwise. The search can move the defect by a bond or more, and to another place at each charge. Our plane-wave PAW DFT code relaxed each charge at fixed volume and spin, first in r²SCAN (500 eV) from distorted starts and from the neighbouring charges' structures, and then in HSE06 (450 eV) from the best of those, at Γ. Spin–orbit coupling and zero-point motion are left out. Charged cells have Kumagai and Oba's correction, and vertical levels that of Gake et al., both in our own code, with the film's dielectric constants from perturbation theory in r²SCAN, at Γ in one to three of its cells.", "known_error": "In our tests, mostly on vacancies, H and main-group guests in oxides and nitrides, a site's thermodynamic level in HSE06 moved by 0.05 eV in VASP at the same structures (root mean square), by 0.2 in a cell four times as large, and by 0.2 with 60% more starts, which moved a mean of six sites by 0.1. Most hardly moved, and a few by 1 eV or more. Those starts moved HSE06's vertical levels by 0.4 eV, and formation energies in both HSE06 and r²SCAN by 0.2, apart from two sites in Si₃N₄. Where we compared them, HSE06's gaps of such cells lay from about 1.5 eV under measured ones (SiO₂ and AlN) to about 1 over (Nb₂O₅), so whether a level near an edge is in a real film's gap isn't settled.", "check_against_measurements": "In HSE06, eleven vertical levels in amorphous oxides were 0.9 eV from measured absorption, photoemission and detrapping energies (root mean square), which misses our bar of 0.6, though an absorption also has the attraction that these leave out. The error in a change was 1.2 eV, against 2.1 for predicting none. HSE06's thermodynamic levels in two silicate glasses failed against redox potentials in melts: under 80% of pairs were in order, and changes were worse than predicting none. A melt compensates each charge and these cells don't, and the errors follow the defect's charge, by about 1 eV for each unit.", "definitions": "A level is the Fermi level at which two relaxed charges are equal in energy, whatever barrier lies between them. A vertical level keeps the atoms of its first charge, and has no attraction between electron and hole. Each method's edges are its own highest filled and lowest empty levels of the same cell with nothing added. They can be tail states, and they and the film's own traps can lie on the miscoordinated atoms that a fast quench leaves. U is the level at which a charge gains an electron less that at which it loses one. It is given only at sites where every carrier is on or beside the defect, and the spin on the K changes in both steps with no bond between anions made or broken, so its mean needn't be the difference of the mean levels. A carrier counts as spread if under about half of it lies in a sphere of 15 atoms' volume. So small a cell can't hold a shallow, hydrogen-like state. A state with no unpaired electron is spin-restricted. Each method has its own state of each charge, which is the lowest that it found, except that one with a spread carrier has to be 0.7 eV lower to count, and one with a carrier trapped elsewhere 0.5 eV. Charges that weren't tried can be lower, as the film itself can trap further carriers. A bond is any contact within 0.45 Å of the covalent radii's sum that no third atom bridges at over 80°. Formation energies have the Fermi level at the method's own valence edge, and exchange atoms with bcc K. They leave out what the glass itself gained, where undoing the defect shows a gain. If the K held all the change, its formal valence would be the charge. An atom's spin or share is that in its Voronoi cell.", "charges_tried": ["+1", "0"], "site": "1 of 6", "place_angstrom": [5.76, 10.92, 1.9], "the_host_cells_atoms_by_number_of_bonds_in_r2scan": {"La": {"6": 1, "7": 9, "8": 8, "9": 2}, "O": {"2": 4, "3": 41, "4": 25}, "Si": {"4": 20}}, "structure_before_relaxing_made_from_the_r2scan_host": {"lattice_angstrom": [[11.653, -0.298, -0.091], [-0.302, 11.568, 0.179], [-0.093, 0.178, 11.72]], "positions_angstrom": {"La1": [3.05, 7.36, 1.51], "La2": [6.47, 0.7, 4.07], "La3": [3.47, 11.09, 6.94], "La4": [6.36, 5.7, 11.92], "La5": [8.95, 8.42, 9.09], "La6": [4.01, 3.7, 6.88], "La7": [3.03, 3.12, 10.58], "La8": [7.84, 4.84, 3.77], "La9": [9.63, 1.43, 6.59], "La10": [5.71, 7.01, 6.27], "La11": [9.17, 8.69, 0.76], "La12": [8.57, 8.97, 4.64], "La13": [1.83, 1.69, 4.44], "La14": [5.5, 8.92, 10.52], "La15": [0.8, 5.25, 5.15], "La16": [1.0, 9.19, 10.08], "La17": [8.25, 2.03, 0.75], "La18": [0.55, 9.43, 4.1], "La19": [9.4, 4.16, 9.6], "La20": [11.39, 0.55, 10.9], "O21": [3.84, 5.47, 2.42], "O22": [8.76, 4.33, 6.16], "O23": [4.44, 1.96, 8.68], "O24": [2.73, 4.1, 4.5], "O25": [10.22, 10.45, 3.8], "O26": [8.05, 2.73, 8.0], "O27": [0.82, 5.03, 11.79], "O28": [10.61, 6.12, 10.33], "O29": [3.31, 9.56, 11.32], "O30": [4.71, 10.83, 9.09], "O31": [1.0, 10.98, 5.93], "O32": [3.72, 4.87, 9.14], "O33": [5.69, 11.17, 6.44], "O34": [7.97, -0.02, 8.05], "O35": [0.23, 3.85, 2.39], "O36": [10.78, 2.97, 7.98], "O37": [6.52, 0.99, 10.16], "O38": [7.56, 9.22, 2.39], "O39": [1.23, 7.6, 6.42], "O40": [7.45, 6.61, 2.19], "O41": [8.63, 6.14, 8.18], "O42": [8.06, 11.12, 5.7], "O43": [10.46, 9.49, 10.63], "O44": [6.14, 7.95, 4.11], "O45": [10.28, 7.98, 2.83], "O46": [1.17, 2.32, 9.37], "O47": [5.41, 7.98, 1.34], "O48": [3.39, 6.13, 6.46], "O49": [8.51, 0.49, 2.81], "O50": [10.4, 10.99, 7.6], "O51": [1.55, 3.96, 7.16], "O52": [1.65, 11.4, 3.25], "O53": [1.45, 2.31, 0.5], "O54": [10.66, 6.03, 1.2], "O55": [1.34, 11.13, 11.65], "O56": [3.66, 11.09, 1.59], "O57": [4.09, 11.18, 4.22], "O58": [7.81, 4.11, 11.17], "O59": [0.66, 1.55, 6.87], "O60": [7.17, 2.53, 5.49], "O61": [6.12, 1.41, 1.72], "O62": [10.69, 6.03, 6.61], "O63": [3.95, 0.71, 10.83], "O64": [10.16, -0.5, 1.01], "O65": [0.85, 6.93, 3.27], "O66": [4.82, 3.41, 0.33], "O67": [7.3, 9.07, 7.2], "O68": [8.18, 6.73, 5.61], "O69": [11.04, 1.25, 2.76], "O70": [9.22, 3.16, 2.77], "O71": [10.53, 2.89, 11.73], "O72": [5.28, 4.91, 4.62], "O73": [1.35, 10.97, 8.48], "O74": [6.67, 3.88, 2.0], "O75": [4.08, 6.75, 11.0], "O76": [11.21, 8.07, 8.29], "O77": [10.62, 8.46, 5.73], "O78": [5.19, 7.18, 8.74], "O79": [3.65, 8.7, 6.68], "O80": [7.6, 7.63, 10.94], "O81": [2.58, 7.3, 8.74], "O82": [3.49, 1.66, 5.88], "O83": [9.09, 1.1, 10.24], "O84": [4.41, 2.93, 3.01], "O85": [7.55, 10.25, 10.46], "O86": [6.26, 4.59, 7.09], "O87": [11.2, 2.86, 4.73], "O88": [2.76, 9.1, 3.09], "O89": [10.27, 5.47, 3.82], "O90": [0.98, 7.61, 11.83], "Si91": [9.04, 5.86, 6.67], "Si92": [5.41, 2.85, 1.72], "Si93": [0.38, 3.47, 0.78], "Si94": [0.31, 11.45, 7.35], "Si95": [5.01, 0.74, 9.56], "Si96": [6.53, 7.95, 2.53], "Si97": [10.01, -0.03, 2.56], "Si98": [7.11, 10.66, 6.96], "Si99": [7.39, 3.51, 6.77], "Si100": [7.89, 0.19, 9.69], "Si101": [11.33, 7.54, 6.81], "Si102": [3.9, 6.44, 9.42], "Si103": [0.68, 2.85, 7.93], "Si104": [2.75, 7.46, 7.09], "Si105": [-0.1, 6.41, 11.7], "Si106": [10.93, 6.48, 2.76], "Si107": [3.11, 10.69, 3.06], "Si108": [4.08, 4.46, 3.64], "Si109": [2.93, 11.05, 11.85], "Si110": [10.71, 2.8, 3.18], "K111": [5.76, 10.92, 1.9]}}, "gap_in_hse06_ev": 6.17, "gap_in_r2scan_ev": 4.92, "levels": [{"charges": "+1/0", "above_valence_edge_in_hse06_ev": 5.44, "below_conduction_edge_in_hse06_ev": 0.72, "above_valence_edge_in_r2scan_ev": 4.6, "notes_on_hse06": ["Here a carrier lies mainly on the film's atoms beyond the defect's first neighbours at charge 0, in a trap that the film has anyway or that the defect made."]}], "states_in_hse06": [{"charge": "+1", "unpaired_electrons": 0, "lowest_of_the_charges_tried_at_fermi_levels": "below 5.44 eV", "formation_energy_in_r2scan_ev": -4.12, "correction_included_in_hse06_ev": 0.28, "bonds_of_the_added_K": "O at 2.47, O at 2.54, O at 2.61, O at 2.84, O at 2.85, O at 2.87, O at 3.00 Å", "unpaired_electrons_tried_in_either_method": [0], "starts": {"HSE06": 1, "r²SCAN": 7}, "largest_force_ev_per_angstrom": 0.046, "relaxed_positions_of_atoms_that_moved_over_0.15_angstrom": {"La2": [6.48, 0.84, 4.13], "La5": [8.95, 8.56, 9.01], "La11": [9.26, 8.52, 0.72], "La14": [5.47, 8.84, 10.22], "La17": [8.32, 2.25, 0.76], "O28": [10.77, 6.09, 10.35], "O33": [5.67, 11.32, 6.46], "O49": [8.42, 0.39, 2.67], "O52": [1.75, 11.45, 3.36], "O57": [4.31, 11.08, 4.07], "O64": [10.22, -0.67, 1.02], "O78": [5.15, 7.07, 8.64], "K111": [6.15, 10.77, 1.12]}}, {"charge": "0", "unpaired_electrons": 1, "carriers": "some trapped elsewhere in the film", "lowest_of_the_charges_tried_at_fermi_levels": "above 5.44 eV", "formation_energy_in_r2scan_ev": 0.48, "bonds_of_the_added_K": "O at 2.50, O at 2.52, O at 2.56, O at 2.77, O at 2.87, O at 2.94, O at 3.02 Å", "atoms_with_most_spin": [{"atom": "La5", "spin": 0.41, "from_the_added_atom_angstrom": 5.3, "bonds": "O at 2.44, O at 2.48, O at 2.52, O at 2.59, O at 2.78, O at 2.79, O at 2.89 Å"}, {"atom": "La11", "spin": 0.17, "from_the_added_atom_angstrom": 3.7, "bonds": "O at 2.42, O at 2.42, O at 2.50, O at 2.51, O at 2.57, O at 2.79, O at 2.99, O at 3.13 Å"}], "other_minima": [{"uncorrected_energy_over_this_in_hse06_ev": 0.24, "unpaired_electrons": 1}], "unpaired_electrons_tried_in_either_method": [1], "starts": {"HSE06": 2, "r²SCAN": 15}, "largest_force_ev_per_angstrom": 0.032, "relaxed_positions_of_atoms_that_moved_over_0.15_angstrom": {"La11": [9.2, 8.62, 0.62], "La14": [5.56, 8.8, 9.99], "La17": [8.28, 2.24, 0.79], "O29": [3.45, 9.57, 11.23], "O32": [3.53, 4.78, 9.18], "O33": [5.69, 11.38, 6.52], "O42": [8.0, 10.91, 5.82], "O43": [10.6, 9.65, 10.63], "O52": [1.77, 11.47, 3.32], "O57": [4.28, 11.06, 4.14], "O67": [6.88, 9.12, 7.6], "O78": [5.11, 6.91, 8.61], "O80": [7.35, 7.6, 10.9], "Si98": [6.99, 10.65, 7.09], "K111": [6.15, 10.7, 1.07]}}]}